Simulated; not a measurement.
{"formula": "FeSi", "space_group": "P2_13", "property": "the elastic constants, and the bulk, shear and Young's moduli", "method": {"name": "small strains, starting from the crystal as relaxed in optB86b-vdW", "program": "VASP 6.6.1", "run_in": "optB86b-vdW", "as_run": ["VASP strained the relaxed crystal, in optB86b-vdW."], "in_general": "The cell is strained slightly along each independent direction, its atoms are relaxed, and the elastic constants are read from the stresses, in the ground state's own method and magnetic order. The moduli are Hill's means for a dense polycrystal at 0 K. They say how a perfect crystal gives at first, and nothing of when it yields or breaks. Our DFT code, VASP or ABINIT gives the forces and stresses, and our own scripts fit the constants to them. Outside our DFT code they also relax the atoms, and they correct VASP's stress for its cutoff."}, "notes": ["VASP strained the relaxed crystal, in optB86b-vdW."], "values": {"bulk_modulus_in_GPa": 222, "shear_modulus_in_GPa": 144, "Young's_modulus_in_GPa": 356}, "structure": {"cell": {"a": 4.433}, "sites": [["Fe", "4a", 0.1141, 0.1141, 0.1141], ["Si", "4a", 0.4095, 0.4095, 0.4095]], "relaxed_in": "optB86b-vdW", "starting_structure": "a calculated one from the Materials Project"}, "notes_on_the_results": {"notes": ["Elastic constants in GPa (atoms relaxed under strains of about 1%): C₁₁ = 391, C₁₂ = 138, C₄₄ = 158.", "A polycrystal, by Hill's mean: bulk modulus 222 GPa, shear modulus 144 GPa, Young's modulus 356 GPa, Poisson's ratio 0.23."]}, "run_times": {"this_calculation": ["The learned potential PET-OMat, finite-difference Hessian to precondition DFT's relaxation, 2 runs (8 atoms): 10 s each on 4 vCPUs (AMD EPYC).", "VASP, optB86b-vdW relaxation in a fixed cell for the elastic constants, 2 runs (8 atoms, 15×15×15 k-mesh, 3 steps): 31 to 32 min each on 16 vCPUs (AMD EPYC).", "Together these used 17 vCPU-hours."]}}